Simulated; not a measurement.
{"formula": "La4N2Te2S", "space_group": "C2/m", "property": "Seebeck coefficient against doping and temperature", "of": {"carriers": "electrons"}, "method": {"name": "Boltzmann equation at a constant relaxation time, on HSE06's bands with spin–orbit coupling, as our own script fitted them to its levels and r²SCAN's", "program": "Our DFT code and BoltzTraP2 26.3.1", "known_error": "In our tests on 16 doped crystals with gaps under 1 eV in r²SCAN, it missed 66 measured coefficients by 20 μV/K in the median, and nine in ten by under 70."}, "notes": ["BoltzTraP2 interpolated the bands from 339 k-points that symmetry leaves distinct, and misses further points near the edges by about 1 meV.", "Each mass is that of one parabolic band with as many electrons and the same conductivity or Seebeck coefficient. Those are of the electrons alone, and count the undoped crystal's own among them.", "While one sign of carrier conducts, the coefficient depends on how the relaxation time changes with energy, and not on its length. The second set of values has scattering in proportion to the density of states, which in doped crystals missed measurements by more, nearly always falling short, and sometimes had the wrong sign.", "The highest power factor is sought among the dopings of 10¹⁷ to 10²¹ per cm³ that give the coefficient the carriers' own sign, and leave the Fermi level within 0.5 eV of the gap.", "Doping only moves the Fermi level in the static crystal's bands, which is crude at 10²¹ per cm³. Phonon drag and polarons are left out, and whether the crystal can be so doped or so heated isn't calculated.", "The remaining notes are on the crystal's structure and ground state.", "Without spin–orbit coupling, a narrow gap in r²SCAN+rVV10 of a compound of Sb, Te, Hg or Tl can be too wide as well as too narrow."], "caution": "Some of these results are doubtful; see the notes after them.", "values": {"net_doping_per_cm3": [1e+18, 1e+19, 1e+20, 1e+21], "seebeck_coefficient_microvolt_per_K": {"300 K": [-540, -343, -151, -27], "600 K": [-609, -411, -215, -52], "900 K": [-614, -449, -253, -72]}, "seebeck_coefficient_with_scattering_by_density_of_states_microvolt_per_K": {"300 K": [-495, -302, -130, -18], "600 K": [-579, -381, -188, -51], "900 K": [-578, -425, -230, -78]}, "seebeck_coefficient_by_axis_microvolt_per_K": {"best conducting": {"300 K": [-546, -348, -156, -34], "600 K": [-617, -419, -223, -61], "900 K": [-648, -460, -263, -81]}, "second": {"300 K": [-527, -330, -139, 23], "600 K": [-584, -386, -187, 21], "900 K": [-574, -410, -210, 10]}, "third": {"300 K": [-511, -314, -128, -2], "600 K": [-580, -382, -187, -10], "900 K": [23, -406, -219, -24]}}, "conductivity_over_relaxation_time_1e18_per_ohm_m_s": {"300 K": [0.039, 0.39, 3.8, 27], "600 K": [0.036, 0.36, 3.5, 26], "900 K": [0.034, 0.32, 3.2, 25]}, "conductivity_over_relaxation_time_by_axis_1e18_per_ohm_m_s": {"best conducting": {"300 K": [0.085, 0.85, 8.5, 70], "600 K": [0.082, 0.82, 8.1, 68], "900 K": [0.079, 0.77, 7.6, 66]}, "second": {"300 K": [0.03, 0.29, 2.7, 9.2], "600 K": [0.023, 0.23, 2.2, 8.1], "900 K": [0.019, 0.18, 1.7, 7.0]}, "third": {"300 K": [0.0031, 0.031, 0.26, 1.2], "600 K": [0.0023, 0.023, 0.2, 0.98], "900 K": [0.0031, 0.018, 0.17, 0.86]}}, "undoped_seebeck_coefficient_microvolt_per_K": {"600 K": 54, "900 K": 13}, "undoped_seebeck_coefficient_with_scattering_by_density_of_states_microvolt_per_K": {"600 K": 370, "900 K": 122}, "undoped_seebeck_coefficient_by_axis_microvolt_per_K": {"best conducting": {"600 K": -804, "900 K": -496}, "second": {"600 K": 1013, "900 K": 725}, "third": {"600 K": 54, "900 K": 48}}, "undoped_conductivity_over_relaxation_time_1e18_per_ohm_m_s": {"600 K": 0.00015, "900 K": 0.0094}, "undoped_conductivity_over_relaxation_time_by_axis_1e18_per_ohm_m_s": {"best conducting": {"600 K": 0.00019, "900 K": 0.014}, "second": {"600 K": 0.00017, "900 K": 0.0095}, "third": {"600 K": 9.6e-05, "900 K": 0.0052}}, "undoped_carriers_of_each_sign_per_cm3": {"600 K": 2000000000000000.0, "900 K": 1.4e+17}, "fermi_level_above_the_conduction_band_bottom_eV": {"300 K": [-0.1, -0.03, 0.04, 0.26], "600 K": [-0.25, -0.13, 0.01, 0.26], "900 K": [-0.41, -0.24, -0.05, 0.25]}, "conductivity_mass_in_electron_masses": {"300 K": [0.72, 0.72, 0.74, 1.0], "600 K": [0.79, 0.79, 0.81, 1.1], "900 K": [0.87, 0.87, 0.89, 1.1]}, "seebeck_mass_in_electron_masses": {"300 K": [1.4, 1.4, 1.3, 0.91], "600 K": [1.2, 1.2, 1.2, 0.87], "900 K": [1.1, 1.1, 1.1, 0.82]}, "highest_power_factor_over_relaxation_time_1e10_W_per_m_K2_s": {"300 K": 8.8, "600 K": 17, "900 K": 24}, "doping_at_that_power_factor_per_cm3": {"300 K": 9e+19, "600 K": 2e+20, "900 K": 3e+20}, "seebeck_coefficient_at_that_power_factor_microvolt_per_K": {"300 K": -164, "600 K": -171, "900 K": -176}, "gap_of_these_bands_eV": 1.1}, "structure": {"cell": {"a": 15.764, "b": 4.182, "c": 7.666, "beta": 109.65}, "sites": [["La", "4i", 0.21, 0, 0.1558], ["La", "4i", 0.4636, 0, 0.2346], ["N", "4i", 0.3281, 0, 0.0208], ["Te", "4i", 0.1319, 0, 0.5364], ["S", "2a", 0, 0, 0]], "relaxed_in": "r²SCAN+rVV10", "starting_structure": "a calculated one from the Alexandria database"}, "ground_state": {"method": "r²SCAN+rVV10", "program": "our DFT code", "energy_above_hull_meV_per_atom": 0, "magnetic_order": "none"}, "repeats": [{"of": "Boltzmann transport at a constant relaxation time", "report": ["VASP repeated HSE06, without spin–orbit coupling and on a coarser k-mesh, at 44 of the fit's k-points, chiefly those near the carriers' band edges. Its levels near the edges there differ from our DFT code's by up to 5 meV, and the fit was made again with those differences added. What the finer mesh and the coupling do to the bands is still our DFT code's, and is unchecked. The interpolation, the sums and what is assumed of the scattering are the same for both codes.", "The bands then have a gap of 1.10 eV.", "At the same dopings, the Seebeck coefficients in μV/K are −541, −343, −152 and −27 at 300 K; −609, −411, −215 and −52 at 600 K; −615, −450, −253 and −72 at 900 K.", "Undoped, the coefficient is 55 at 600 K; 13 at 900 K.", "The doped conductivities over the relaxation time, in 10¹⁸/(Ω m s), are 0.039, 0.39, 3.8 and 27 at 300 K; 0.036, 0.36, 3.5 and 26 at 600 K; 0.034, 0.32, 3.2 and 25 at 900 K."], "run_times": {"this_calculation": ["Our DFT code, HSE06 single point with band energies, 8 runs (9 atoms, 12 k-points): from 10 s to 16 s (both of those: bands at 6 k-points) on 16 vCPUs (AMD EPYC), summing to 1.7 min.", "BoltzTraP2, band interpolation and Boltzmann transport (9 atoms, 5 bands, 339 irreducible k-points): 5 s on 4 vCPUs (AMD EPYC).", "BoltzTraP2, band interpolation and search for valleys (9 atoms, 5 bands, 339 irreducible k-points): 4 s on 4 vCPUs (AMD EPYC)."]}}], "notes_on_the_results": {"notes": ["The bands are r²SCAN's, corrected by a fit to HSE06's own levels at 50 k-points. Near the edges the fit misses a point that is left out of it by about 3 meV, on average.", "The bands have a gap of 1.10 eV, against a gap of 0.77 eV in r²SCAN with spin–orbit coupling. HSE06 places f bands only roughly, so these results would be unreliable if the narrow f bands of La lay near a band edge, which this calculation doesn't tell.", "Within 0.3 eV of their bottom, the conduction bands have minima at Γ (one valley).", "The undoped crystal's own electrons and holes change the coefficient by 10 μV/K or more up to 10¹⁸ per cm³ at 900 K, and the second set's often at heavier doping and lower temperature too. Those values hang on the gap, and on giving electrons and holes the same relaxation time.", "The undoped values hang on the gap, and the coefficient above all on the assumption that electrons and holes have the same relaxation time. At 600 K they hold only for a perfect crystal, since a real one's defects can outnumber so few carriers. At 600 K the coefficient can be tens of μV/K off, since the sums count no state over 18 kT from the Fermi level. At 300 K the gap is too wide for the sums to give them.", "The values without an axis are for grains of all orientations side by side. In so low a symmetry the axes are the conductivity's principal ones, which are found anew at each doping and temperature. It can conduct under 5% as well along the third as it does at best, so the coefficient there is of little use, and a few carriers of the other sign can set it."]}, "run_times": {"this_property": ["Our DFT code, r²SCAN single point, 2 runs (9 atoms): 10 s (48 k-points) and 23 s (160 k-points) on 4 vCPUs (AMD EPYC).", "Our DFT code, r²SCAN single point with band energies (9 atoms, 96 k-points, bands at 178 k-points): 17 s on 16 vCPUs (AMD EPYC).", "Our DFT code, r²SCAN single point with band energies, 2 runs (9 atoms, 96 k-points): 16 s (bands at 13 k-points) and 17 s (bands at 15 k-points) on 4 vCPUs (AMD EPYC).", "Our DFT code, r²SCAN+SOC single point with band energies, 6 runs (9 atoms, 80 k-points): from 14 s (bands at 7 k-points) to 54 s (bands at 153 k-points) on 16 vCPUs (AMD EPYC), summing to 2.8 min.", "Our DFT code, HSE06+SOC single point with band energies, 2 runs (9 atoms, 16 k-points, light settings): 89 s (bands at 24 k-points) and 89 s (bands at 19 k-points) on 16 vCPUs (AMD EPYC).", "BoltzTraP2, band interpolation and Boltzmann transport (9 atoms, 5 bands, 339 irreducible k-points): 4 s on 4 vCPUs (AMD EPYC).", "BoltzTraP2, band interpolation and search for valleys (9 atoms, 5 bands, 339 irreducible k-points): 3 s on 4 vCPUs (AMD EPYC)."]}}